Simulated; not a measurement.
{"formula": "Cs8O3Cl2", "space_group": "C2/m", "property": "spin–orbit splittings at the band edges", "method": {"name": "r²SCAN with spin–orbit coupling", "program": "dft", "known_error": "In our tests on 11 semiconductors with no atom heavier than tellurium, r²SCAN's split-off energies were typically 5% under the measured ones (in Carrier and Wei, arXiv:cond-mat/0403409), while its gaps are usually too narrow, and its spin splittings have had only one test against measurement (Sakano et al., arXiv:1205.3005)."}, "notes": ["The bands, and so the gap, were made self-consistent with spin–orbit coupling, with no atom moved.", "The crystal has an inversion, which with time reversal keeps every level twofold, so no band's spins are split.", "Coordinates of k are in the reciprocal axes of the conventional cell.", "The remaining notes are on the crystal's structure and ground state.", "The gap in r²SCAN+rVV10 is typically 20 to 30% too narrow, by our tests."], "structure": {"cell": {"a": 16.107, "b": 8.472, "c": 7.536, "beta": 107.31}, "sites": [["Cs", "4i", 0.1003, 0, 0.401], ["Cs", "4i", 0.3814, 0, 0.5043], ["Cs", "8j", 0.0985, 0.2253, 0.8847], ["O", "2a", 0, 0, 0], ["O", "4h", 0, 0.2604, 0.5], ["Cl", "4i", 0.2702, 0, 0.8295]], "relaxed_in": "r²SCAN+rVV10", "starting_structure": "a guess, made by putting other elements into a known structure and scaling its cell"}, "values": {"r²SCAN_gap_without_the_coupling_eV": 1.51, "r²SCAN_gap_with_the_coupling_eV": 1.5, "valence_top_at": "near k = (0.04, 0.54, 0)", "conduction_bottom_at": "Γ", "valence_spin_splitting_meV": 0, "valence_spin_splitting_coefficient_α_eV_Å": 0, "conduction_spin_splitting_meV": 0, "conduction_spin_splitting_coefficient_α_eV_Å": 0}, "ground_state": {"method": "r²SCAN+rVV10", "program": "dft", "energy_above_hull_meV_per_atom": 47, "magnetic_order": "none"}, "notes_on_the_results": {"notes": ["Without the coupling, neither edge is a threefold level that lies clear of the other bands, so no split-off energy is given."]}, "run_times": {"this_property": ["r²SCAN single point, 2 runs (13 atoms): 8 s (24 k-points) and 27 s (84 k-points) on 4 vCPUs (Intel Xeon).", "r²SCAN single point with band energies (13 atoms, 24 k-points, bands at 65 k-points): 6 s on 16 vCPUs (AMD EPYC).", "r²SCAN single point with band energies, 2 runs (13 atoms, 24 k-points): 23 s (bands at 15 k-points) and 34 s (bands at 19 k-points) on 4 vCPUs (Intel Xeon).", "r²SCAN+SOC single point with band energies (13 atoms, 24 k-points, with a search for the band edges over many further k-points): 31 s on 16 vCPUs (Intel Xeon).", "Together these used 16 vCPU-minutes."]}}